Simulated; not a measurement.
{"series": "elimination from an adsorbed fragment, as the face changes (reaction: GeH₃* + H* → GeH₂* + H₂(g); crystal: Si; cover of the other sites: H; site's atoms: Ge and Ge)", "what_changes": "the face", "about": "These values are gathered from the members' own records, and the series may have further members that aren't given here. A pair of members is compared in the methods that have both. The methods disagree on it if two put it in opposite orders, each by more than any stated margin, and it's otherwise too close to tell if one is within that margin. Signs are counted likewise. A percentage is null where the mean size is within the margin. Agreement between methods doesn't show that they're right.", "quantities": [{"quantity": "the barrier from the lowest earlier minimum on the surface to the saddle, in eV", "methods_and_checks": ["Plane-wave PAW DFT on slabs in the DFT code, with no zero-point terms. A learned potential proposed the structures, r²SCAN+rVV10 converged them, and any other method is a single point on those. This sort of step hasn't been checked against measurements. Where 17 of our saddles' energies from the gas were set against experiments, mostly for small molecules on silicon and metals, r²SCAN+rVV10 was off by 0.38 eV on average (70% of their mean size), and too low in 16. On the same structures the error was 0.30 eV (55%) in rev-vdW-DF2, 0.28 eV (51%) in RPBE. RPBE has no dispersion term, so can put a state that dispersion binds, as it does a large adsorbed molecule, far too high. The methods' agreement is therefore also counted without it. A value “on a cluster” is a hybrid's on the slab, corrected to the named method on a cluster that is cut from it, and so isn't independent of that hybrid's."], "members": [{"member": "(001)-2×1, at the two atoms of one dimer (Ge–GeH₃ and Ge–H)", "note": "Its own record lists a doubt. Its largest rise ends at a product far above its lowest.", "r²SCAN+rVV10": 2.19, "HSE06-D3(BJ)": 2.18, "rev-vdW-DF2": 1.78, "RPBE": 1.84, "ωB97M-V on a cluster": 2.41}, {"member": "(110), at two bonded surface atoms (Ge–GeH₃ and Ge–H)", "note": "Its own record lists a doubt.", "r²SCAN+rVV10": 1.99, "CCSD(T) on a cluster": 2.26, "HSE06-D3(BJ)": 1.98, "rev-vdW-DF2": 1.65, "RPBE": 1.75, "ωB97M-V on a cluster": 2.28}], "agreement": {"margin": 0.03, "all methods but RPBE and ωB97M-V on a cluster and CCSD(T) on a cluster": {"on_each_member's_sign": {"agree": 2, "disagree": 0}, "on_each_pair's_order": {"agree": 1, "disagree": 0}}, "all methods": {"on_each_member's_sign": {"agree": 2, "disagree": 0}, "on_each_pair's_order": {"agree": 1, "disagree": 0}}, "HSE06-D3(BJ) against r²SCAN+rVV10": {"on_each_member's_sign": {"agree": 2, "disagree": 0}, "on_each_pair's_order": {"agree": 1, "disagree": 0}, "mean_difference": -0.01, "mean_absolute_difference_as_percent_of_the_mean_size": 0.5, "mean_absolute_difference_in_changes_between_members_as_percent_of_their_mean_size": 0.0}, "rev-vdW-DF2 against r²SCAN+rVV10": {"on_each_member's_sign": {"agree": 2, "disagree": 0}, "on_each_pair's_order": {"agree": 1, "disagree": 0}, "mean_difference": -0.375, "mean_absolute_difference_as_percent_of_the_mean_size": 17.9, "mean_absolute_difference_in_changes_between_members_as_percent_of_their_mean_size": 35.0}, "RPBE against r²SCAN+rVV10": {"on_each_member's_sign": {"agree": 2, "disagree": 0}, "on_each_pair's_order": {"agree": 1, "disagree": 0}, "mean_difference": -0.295, "mean_absolute_difference_as_percent_of_the_mean_size": 14.1, "mean_absolute_difference_in_changes_between_members_as_percent_of_their_mean_size": 55.0}, "ωB97M-V on a cluster against r²SCAN+rVV10": {"on_each_member's_sign": {"agree": 2, "disagree": 0}, "on_each_pair's_order": {"agree": 1, "disagree": 0}, "mean_difference": 0.255, "mean_absolute_difference_as_percent_of_the_mean_size": 12.2, "mean_absolute_difference_in_changes_between_members_as_percent_of_their_mean_size": 35.0}}}, {"quantity": "the largest rise on the whole way from the reactants to the products, any desorption included, in eV", "methods_and_checks": ["Plane-wave PAW DFT on slabs in the DFT code, with no zero-point terms. A learned potential proposed the structures, r²SCAN+rVV10 converged them, and any other method is a single point on those. This sort of step hasn't been checked against measurements. Where 17 of our saddles' energies from the gas were set against experiments, mostly for small molecules on silicon and metals, r²SCAN+rVV10 was off by 0.38 eV on average (70% of their mean size), and too low in 16. On the same structures the error was 0.30 eV (55%) in rev-vdW-DF2, 0.28 eV (51%) in RPBE. RPBE has no dispersion term, so can put a state that dispersion binds, as it does a large adsorbed molecule, far too high. The methods' agreement is therefore also counted without it. A value “on a cluster” is a hybrid's on the slab, corrected to the named method on a cluster that is cut from it, and so isn't independent of that hybrid's."], "members": [{"member": "(001)-2×1, at the two atoms of one dimer (Ge–GeH₃ and Ge–H)", "note": "Its own record lists a doubt. Its largest rise ends at a product far above its lowest.", "r²SCAN+rVV10": 2.22, "HSE06-D3(BJ)": 2.24, "rev-vdW-DF2": 1.79, "RPBE": 1.84, "ωB97M-V on a cluster": 2.41}, {"member": "(110), at two bonded surface atoms (Ge–GeH₃ and Ge–H)", "note": "Its own record lists a doubt.", "r²SCAN+rVV10": 1.99, "CCSD(T) on a cluster": 2.26, "HSE06-D3(BJ)": 1.98, "rev-vdW-DF2": 1.65, "RPBE": 1.75, "ωB97M-V on a cluster": 2.28}], "agreement": {"margin": 0.03, "all methods but RPBE and ωB97M-V on a cluster and CCSD(T) on a cluster": {"on_each_member's_sign": {"agree": 2, "disagree": 0}, "on_each_pair's_order": {"agree": 1, "disagree": 0}}, "all methods": {"on_each_member's_sign": {"agree": 2, "disagree": 0}, "on_each_pair's_order": {"agree": 1, "disagree": 0}}, "HSE06-D3(BJ) against r²SCAN+rVV10": {"on_each_member's_sign": {"agree": 2, "disagree": 0}, "on_each_pair's_order": {"agree": 1, "disagree": 0}, "mean_difference": 0.005, "mean_absolute_difference_as_percent_of_the_mean_size": 0.7, "mean_absolute_difference_in_changes_between_members_as_percent_of_their_mean_size": 13.0}, "rev-vdW-DF2 against r²SCAN+rVV10": {"on_each_member's_sign": {"agree": 2, "disagree": 0}, "on_each_pair's_order": {"agree": 1, "disagree": 0}, "mean_difference": -0.385, "mean_absolute_difference_as_percent_of_the_mean_size": 18.3, "mean_absolute_difference_in_changes_between_members_as_percent_of_their_mean_size": 39.1}, "RPBE against r²SCAN+rVV10": {"on_each_member's_sign": {"agree": 2, "disagree": 0}, "on_each_pair's_order": {"agree": 1, "disagree": 0}, "mean_difference": -0.31, "mean_absolute_difference_as_percent_of_the_mean_size": 14.7, "mean_absolute_difference_in_changes_between_members_as_percent_of_their_mean_size": 60.9}, "ωB97M-V on a cluster against r²SCAN+rVV10": {"on_each_member's_sign": {"agree": 2, "disagree": 0}, "on_each_pair's_order": {"agree": 1, "disagree": 0}, "mean_difference": 0.24, "mean_absolute_difference_as_percent_of_the_mean_size": 11.4, "mean_absolute_difference_in_changes_between_members_as_percent_of_their_mean_size": 43.5}}}, {"quantity": "the reaction energy, in eV", "methods_and_checks": ["Plane-wave PAW DFT on slabs in the DFT code, with no zero-point terms. A learned potential proposed the structures, r²SCAN+rVV10 converged them, and any other method is a single point on those. This sort of step hasn't been checked against measurements. Where 17 of our saddles' energies from the gas were set against experiments, mostly for small molecules on silicon and metals, r²SCAN+rVV10 was off by 0.38 eV on average (70% of their mean size), and too low in 16. On the same structures the error was 0.30 eV (55%) in rev-vdW-DF2, 0.28 eV (51%) in RPBE. RPBE has no dispersion term, so can put a state that dispersion binds, as it does a large adsorbed molecule, far too high. The methods' agreement is therefore also counted without it. A value “on a cluster” is a hybrid's on the slab, corrected to the named method on a cluster that is cut from it, and so isn't independent of that hybrid's."], "members": [{"member": "(001)-2×1, at the two atoms of one dimer (Ge–GeH₃ and Ge–H)", "note": "Its own record lists a doubt. Its largest rise ends at a product far above its lowest.", "r²SCAN+rVV10": 1.1, "HSE06-D3(BJ)": 1.19, "rev-vdW-DF2": 0.98, "RPBE": 0.93}, {"member": "(110), at two bonded surface atoms (Ge–GeH₃ and Ge–H)", "note": "Its own record lists a doubt.", "r²SCAN+rVV10": 1.46, "HSE06-D3(BJ)": 1.54, "rev-vdW-DF2": 1.32, "RPBE": 1.19}], "agreement": {"margin": 0.03, "all methods but RPBE": {"on_each_member's_sign": {"agree": 2, "disagree": 0}, "on_each_pair's_order": {"agree": 1, "disagree": 0}}, "all methods": {"on_each_member's_sign": {"agree": 2, "disagree": 0}, "on_each_pair's_order": {"agree": 1, "disagree": 0}}, "HSE06-D3(BJ) against r²SCAN+rVV10": {"on_each_member's_sign": {"agree": 2, "disagree": 0}, "on_each_pair's_order": {"agree": 1, "disagree": 0}, "mean_difference": 0.085, "mean_absolute_difference_as_percent_of_the_mean_size": 6.6, "mean_absolute_difference_in_changes_between_members_as_percent_of_their_mean_size": 2.8}, "rev-vdW-DF2 against r²SCAN+rVV10": {"on_each_member's_sign": {"agree": 2, "disagree": 0}, "on_each_pair's_order": {"agree": 1, "disagree": 0}, "mean_difference": -0.13, "mean_absolute_difference_as_percent_of_the_mean_size": 10.2, "mean_absolute_difference_in_changes_between_members_as_percent_of_their_mean_size": 5.6}, "RPBE against r²SCAN+rVV10": {"on_each_member's_sign": {"agree": 2, "disagree": 0}, "on_each_pair's_order": {"agree": 1, "disagree": 0}, "mean_difference": -0.22, "mean_absolute_difference_as_percent_of_the_mean_size": 17.2, "mean_absolute_difference_in_changes_between_members_as_percent_of_their_mean_size": 27.8}}}]}